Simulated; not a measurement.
{"step": "MoO2Cl2* → MoO2Cl* + Cl*", "face": "hexagonal MoSi₂(10-11)", "about": "Part of a network of reactions for the thermal atomic layer deposition of MoSi2 on itself. The slab was cut from the crystal at rev-vdW-DF2's lattice (a = 4.612, c = 6.600 Å), and is 6.8 Å thick, with its lowest 45% of atoms held and Si outermost. In rev-vdW-DF2 it had the lowest surface energy, by only 0.7%, of 24 endings of 6 low-index faces that aren't polar, each in its smallest cell, at chemical potentials midway between those of the film's equilibria with its two neighbouring solids. In rev-vdW-DF2's tests of this slab with Cl, CO and an adatom, a finer k-mesh than the energies' moved an energy of adsorption by up to 0.02 eV (1.5%), a wider cell (where the site was the same) by 0.02 eV (1.3%), and more held layers by 0.03 eV (2.0%), where the percentages are of those energies' mean size. The solid MoSi2 of a cycle's reactions is the usual form, against which this one's static energy is +0.028 eV an atom in rev-vdW-DF2. The film is taken to be this form of the crystal, though it may grow in another, or be amorphous.", "method": "Plane-wave PAW DFT in our DFT code. rev-vdW-DF2 made the structures and vibrations, from starts that learned potentials proposed, and r²SCAN+rVV10, optB88-vdW and RPBE are single points on those structures. optB88-vdW is close kin to rev-vdW-DF2, so their agreement shows little, and RPBE has no dispersion, so it binds large fragments too weakly. A star marks what is adsorbed. Each fragment is alone in its cell on a clean face, where a film that grows is crowded and rough. Energies are electronic, with no zero-point energy unless they say so. The slab is Mo18Si42, with its lowest 27 atoms held, in a cell of 1.07 nm² by 22.5 Å, with a dipole correction. Its k-mesh is 2×2 shifted for structures and 3×3 for energies, which are extrapolated from a Gaussian smearing of 0.2 eV. Each energy had a search for lower electronic states. rev-vdW-DF2's also tested for a magnet, and the other methods have spin only where it found one. Wavenumbers are with the slab held still, so by the reduced mass the stretch of a bond to one of its atoms is too low, by up to about half where that atom is much the lighter. Reactants and products are each at their lowest found, and apart, from runs that aren't among those timed here. For a metal complex that any cycle doses, a whole silane, H2, O2, O3 and N2O, that is only among the forms in which it lands from the gas. Free molecules and solids were relaxed in rev-vdW-DF2 too, in cells and meshes of their own, and each method has one cutoff for them and the slab. Atoms count as bonded within 1.22 times the sum of their covalent radii plus 0.1 Å, and hollows of different stacking aren't told apart.", "search": "The learned potential PET-MAD began 18 scans and 40 guesses with the bonds half made, and refined the lowest, which it also tried at 24 other places. Another learned potential climbed from 32 copies of the lowest tops. DFT tried 4 of the lowest paths, and a lower one may exist. Moves between sites and conformers are taken to be faster than the step. One calculator jumped between all these structures, which is the likely cause of any warning on its trajectory's energy.", "known_errors": ["Against 15 barriers of small molecules on Ru, Rh, Ir and NiAl, derived from measurements (three are those of functionals that match molecular beams, one of them RPBE), the mean absolute error was 0.41 eV (46% of the mean size) in rev-vdW-DF2, 0.50 (55%) in r²SCAN+rVV10, 0.35 (39%) in optB88-vdW and 0.16 (18%) in RPBE. On average rev-vdW-DF2 put the 7 from the gas 0.56 eV (77%) too low, the 5 splittings on the surface 0.29 eV (31%) too low and the 3 recombinations 0.28 eV (22%) too high. In rev-vdW-DF2, 29 differences between them of over 0.2 eV (0.87 on average) were 58% off, and 86% had the right sign. So rev-vdW-DF2 missed our pass mark (0.2 eV and 25%, with differences under 50% off and 85% right in sign). RPBE met it. Trends between faces are barely tested. No measured case had a halogen, a precursor or a large ligand, or was on Mo or a silicide.", "In all 26 whole reactions that were checked against tabulated enthalpies (of metal halides, carbonyls and RuO₄), all four methods put the way from the gaseous precursor to the film too far uphill, by a mean 1.6 to 1.9 eV a molecule (47% to 57% of the mean size). Their spread doesn't show this error, and how it's shared among the steps is unknown.", "A random 162 steps were searched again on PET-MAD alone, about three times as hard and from another seed. In rev-vdW-DF2 its top was over 0.1 eV lower (about 14% of a typical barrier) in 24, and that much higher in 11. Only 10 of the lower ones were converged saddles that lead to the products, and those were at most 0.5 eV lower.", "As a test of the program alone, VASP made r²SCAN+rVV10 single points on the same structures for 1099 steps of smaller fragments without spin. Its barriers differed from our DFT code's by a mean 0.004 eV (0.6% of their mean size), and by at most 0.03."], "outcome": "The top is a saddle that was converged on DFT's forces, with a negative curvature along its mode. DFT relaxations from its two sides gave the structures before and after it. Those could stop at 0.05 eV/Å, so either may be a shelf and no true minimum.", "top_above_the_free_molecule_eV": {"rev-vdW-DF2": -3.12, "r²SCAN+rVV10": -3.65, "optB88-vdW": -3.15, "RPBE": -1.3, "range": "2.35 eV, 84% of their mean size (0.53 eV without RPBE)", "signs": "agree"}, "reaction_energy_eV": {"rev-vdW-DF2": -0.5, "r²SCAN+rVV10": -0.51, "optB88-vdW": -0.52, "RPBE": -0.45, "range": "0.07 eV, 14% of their mean size (0.02 eV without RPBE)", "signs": "agree"}, "in_rev-vdW-DF2": {"apart": {"MoO2Cl2*": "Mo to 2 Mo and 3 Si; Cl to 1 Si; O to 1 Mo and 1 Si; O to 1 Si", "MoO2Cl*": "Mo to 2 Mo and 3 Si; O to 1 Si; O to 1 Mo and 1 Si", "Cl*": "Cl to 1 Mo and 1 Si"}, "along_the_path": {"before": {"eV_against_the_top_on_the_structures_mesh": -0.22, "parting_Mo1–Cl2_Å": 2.46, "bonded": "Mo to 2 Mo and 1 Si; Cl to 1 Si; O to 1 Mo and 1 Si (×2)"}, "top": {"eV_against_the_top_on_the_structures_mesh": 0.0, "parting_Mo1–Cl2_Å": 3.11, "bonded": "Mo to 2 Mo and 2 Si; Cl to 1 Si; O to 1 Mo and 1 Si (×2)"}, "after": {"eV_against_the_top_on_the_structures_mesh": -0.16, "parting_Mo1–Cl2_Å": 4.06, "bonded": "Mo to 2 Mo and 2 Si; Cl to 2 Si; O to 1 Mo and 1 Si (×2)"}}, "at_the_top": {"bonds_to_the_slab_Å": {"Mo1–Si(s)": [2.41, 3.1], "Mo1–Mo(s)": [2.73, 2.88], "Cl2–Si(s)": [2.13], "O4–Si(s)": [1.74], "O4–Mo(s)": [2.16], "O5–Si(s)": [1.69], "O5–Mo(s)": [2.25]}, "own_bonds_Å": {"Mo1–Cl3": 2.28, "Mo1–O4": 1.96, "Mo1–O5": 1.97}, "bader_charge_e": -2.59, "bader_charges_e": {"Mo1": 1.27, "Cl2": -0.7, "Cl3": -0.49, "O4": -1.31, "O5": -1.36}, "work_function_eV": {"clean": 5.07, "with_it": 4.96}, "largest_move_of_a_slab_atom_Å": 0.51, "structure_Å": "Mo1 0.00 0.00 0.93; Cl2 2.26 -1.90 1.93; Cl3 0.62 1.04 2.85; O4 -1.83 0.60 0.57; O5 -0.57 -1.79 0.33; Mo(s) 0.50 -1.30 -1.59; Mo(s) -0.89 1.55 -1.13; Si(s) 1.64 1.03 -0.51; Si(s) 2.57 -1.39 -0.11; Si(s) -3.42 0.07 0.11; Si(s) -1.75 -2.63 -0.54"}}, "run_times": ["a search for a fragment's poses with the learned potential PET-MAD (65 atoms): 1,465 s on 16 vCPUs (Intel Xeon).", "a search for a step's saddles with the learned potential PET-MAD (65 atoms): 464 s on 16 vCPUs (AMD EPYC).", "rev-vdW-DF2 search for a saddle and its ends in our DFT code, with the learned potential PET-MAD choosing the steps, 2 runs (65 atoms): 230 to 522 s each on 16 vCPUs (AMD EPYC).", "rev-vdW-DF2 relaxation of a slab in our DFT code (60 atoms): 35 s on 16 vCPUs (Intel Xeon).", "rev-vdW-DF2 single point on a slab in our DFT code, with a search for lower electronic states, 3 runs (60 to 65 atoms): 17 to 357 s each on 16 vCPUs (AMD EPYC, Intel Xeon).", "r²SCAN+rVV10 single point on a slab in our DFT code, with a search for lower electronic states, 2 runs (60 to 65 atoms): 61 to 105 s each on 16 vCPUs (AMD EPYC).", "optB88-vdW single point on a slab in our DFT code, with a search for lower electronic states, 2 runs (60 to 65 atoms): 27 to 101 s each on 16 vCPUs (AMD EPYC, Intel Xeon).", "RPBE single point on a slab in our DFT code, with a search for lower electronic states, 2 runs (60 to 65 atoms): 34 to 40 s each on 16 vCPUs (Intel Xeon).", "searches for saddles and their ends with a learned potential, and not DFT (65 atoms): 28 s on one shared H100.", "rev-vdW-DF2 force constants of an adsorbate by finite differences in our DFT code (65 atoms): 1,025 s on 16 vCPUs (Intel Xeon)."]}